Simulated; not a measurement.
{"formula": "HfZrAuC", "space_group": "R3m", "property": "optical response and colour of a metal", "method": {"name": "r²SCAN", "program": "dft", "known_error": "In our tests on 21 metals, its reflectance near 633 nm missed the measured one by 4 percentage points in the median, but by 19 to 28 in copper, TiN and AuAl₂, and in an earlier test by 38 in VN."}, "notes": ["The spectrum is that of independent particles, without local fields or spin–orbit coupling. The free electrons' damping isn't calculated, but taken as 0.1 eV. The transitions between bands are smeared by 0.1 eV, and their lifetimes, which would smooth peaks and dips, are left out.", "A reflectance is a flat surface's at normal incidence, and the colour is that of its mirror reflection in daylight. They and ε are means over polarisations. The film is free-standing and has that mean ε, and the sunlight is AM1.5G. The sphere is far smaller than the wavelength, and a value for a range is a mean over photon energy. The dip is the lowest clear local minimum from 390 to 750 nm, and its place is only rough.", "r²SCAN puts the filled d bands of Au too high, so any transitions from them begin too low, in a true metal by some tenths of an eV. These are the figures of the magnetic order that is given, and can change much with that order. The plasma energy and colour can be far off if the moments are false.", "The lowest plasmon is taken as the first energy at which ε₁ rises through zero with an ε₂ under 2, or under 5 if that zero is sharp. The strongest peak of energy loss can lie far higher. Over 8 eV ε₁ often grazes zero, so the plasmon can be many eV wide, and another zero could have counted. Its energy hasn't been tested against measurement.", "The remaining notes are on the crystal's structure and ground state.", "r²SCAN can give a metal moments that are too large, or that the real one lacks, and can choose the wrong order."], "values": {"unscreened_plasma_energy_of_free_electrons_eV": 3.09, "least_unscreened_plasma_energy_over_polarisations_eV": 2.04, "polarisation_of_plasmon_and_onset": "across c", "lowest_plasmon_eV": 13.88, "interband_onset_eV": null, "reflectance_percent": {"450 nm": 43, "550 nm": 43, "633 nm": 51, "650 nm": 53}, "permittivity_at_633_nm": {"ε1": -1.7, "ε2": 15}, "dip_in_reflectance": {"wavelength_nm": 390, "reflectance_percent": 36}, "interband_ε2": {"0.5 eV": 72, "0.75 eV": 46, "1 eV": 26, "1.25 eV": 22, "1.5 eV": 25, "2 eV": 14, "3 eV": 10, "5 eV": 8.3}, "plasmonic_quality_−ε1/ε2_at_633_nm": 0.12, "colour_CIELAB": {"L*": 72, "a*": 4, "b*": 2, "C*": 5}, "sunlight_absorbed_by_an_opaque_piece_percent": 47, "daylight_through_a_10_nm_film_percent": 34, "width_of_hyperbolic_range_eV": 0.0, "absorption_of_a_small_sphere_in_water_um2_per_um3": {"400 to 700 nm": 17, "700 to 1350 nm": 5.9}, "mean_interband_ε2_from_800_to_2500_nm": 36}, "structure": {"cell": {"a": 3.301, "c": 21.258}, "sites": [["Hf", "3a", 0, 0, 0], ["Zr", "3a", 0, 0, 0.2133], ["Au", "3a", 0, 0, 0.4384], ["C", "3a", 0, 0, 0.61]], "relaxed_in": "r²SCAN", "starting_structure": "a calculated one from the Alexandria database"}, "ground_state": {"method": "r²SCAN", "program": "dft", "energy_above_hull_meV_per_atom": 104, "magnetic_order": "ferromagnetic"}, "notes_on_the_results": {"notes": ["The free electrons' plasma energy is 3.09 eV (3.5 across c and 2.0 along c). The plasmon is given for light polarised across c, where the crystal conducts best. That polarisation's ε₁ first rises through zero at 1.22 eV, but with an ε₂ of 18 that is too damped to count as a plasmon. The lowest zero that is sharp, or has little loss, is the plasmon at 13.88 eV.", "Up to 8 eV, the mean ε₂ of the transitions between bands has local peaks of 72 at 0.4 eV and 14 at 3.5 eV. For light polarised across c, the ε₂ of the transitions between bands is already over 1 at 0.3 eV, the lowest energy that is looked at, so no onset is given. A clear window, in which it stays under 1 just above the plasmon, is looked for only where the plasmon lies under 5 eV.", "At 633 nm, depending on the polarisation, it reflects 52% across c and 49% along c, a contrast of 3 points.", "Between 0.5 and 5 eV, a small sphere of it in water absorbs with its most prominent peak at 3.04 eV, where its cross-section for each volume is 22 μm² per μm³ and ε is 1.4 + 12i for the polarisation that absorbs most. By 5 eV that cross-section has risen further, to 49. The sphere's plasmon needs ε₁ near −3.5 and a small ε₂.", "From 4.71 eV to 6.29 eV, ε₁ is negative for one polarisation and positive for another, and that is the widest of several such stretches. But to count as hyperbolic it has to be larger in size than ε₂ in both, and no such range is 0.05 eV wide. Within that stretch it comes nearest at 5.84 eV, where ε is −1.4 + 6.5i across c and 3.7 + 8.4i along c."]}, "run_times": {"this_property": ["r²SCAN single point with independent-particle optics (4 atoms, 3,200 k-points, 63 bands, k·p interpolation between the k-points, spin-polarised): 31 s on 16 vCPUs (AMD EPYC)."]}}